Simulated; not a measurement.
{"material": "amorphous Si₇₂Ge₂₀Ti₈ oxide", "family": "silicate glasses and oxynitrides", "design": {"base": "Si", "second": "Ge", "second_percent": 20, "third": "Ti", "third_percent": 8, "fourth": null, "fourth_percent": 0, "nitrogen": 0}, "nominal_atomic_percent": {"Ge": 6.67, "O": 66.67, "Si": 24.0, "Ti": 2.67}, "method": "The learned potential PET-MAD-S 1.6 cooled 6 melts of about 100 atoms (starting temperature 4100 to 4400 K) at 89 to 98 K/ps, with its pressure corrected to DFT's, to 45% of their starting temperature, and then to 300 K in a few ps. r²SCAN+rVV10 then relaxed each glass's atoms and volume at 0 K. Springs kept the hot anions from pairing. So fast a quench leaves more disorder than a real glass has, and the composition may really crystallise or unmix. VASP then calculated the cells in r²SCAN+rVV10 at one k-point, without spin. A cell counts as relaxed if no force is over 0.15 eV/Å. A learned potential proposes how the ions follow a strain or a field, and directions in which it slides are pinned. That can leave one cell's modulus a fifth too high. The moduli are Voigt's averages, an upper bound. Neighbours are counted within 1.32 times the cation's usual distance to its three nearest anions, and their means are over the cations. The mean bond length averages each kind of bond's median. The formation energy is from the elements' crystals and molecules, whose runs had their own cutoff and k-meshes, with no correction. The electrons' responses are plain r²SCAN's. The spectrum is of independent electrons on a finer mesh, with the empty bands raised by HSE06's shift. Tauc's line is fitted where α is 30,000 to 100,000 per cm, and no gap is given where it ends well below the cells' lowest transitions. The index is at 633 nm, from ε∞ in a finite field, with that spectrum's dispersion.", "check_against_measurements": {"summary": "Against measurements on dense films and bulk glasses of oxides and oxynitrides, this method's mean error, and its root-mean-square error in a change, were: density 1% low and 5% (45 cases); Young's modulus 18% low and 21% (29 cases); index 1% high and 3% (34 cases); dielectric constant κ 3% low and 37% (76 cases); Tauc gap 13% low and 23% (31 cases, and 1 with no value). Over amorphous materials of all sorts, they were 1% high and 2% for 50 bond lengths, and 1% high and 13% for 53 coordination numbers. No formation energy or thermal conductivity was compared.", "properties": {"density": {"bar": "met", "least_change_taken_as_resolved": "12%"}, "Young's modulus": {"bar": "missed, with an error in a change of 21% (23% among films), against a bar of 11% and 64% for predicting no change", "least_change_taken_as_resolved": "26%"}, "refractive index": {"bar": "missed, with an error in a change of 4.1% among films, against a bar of 3.5% and 19% for predicting no change", "least_change_taken_as_resolved": "7%"}, "dielectric constant κ": {"bar": "missed, with an error in a change of 37% (45% among films), against a bar of 15% and 90% for predicting no change", "least_change_taken_as_resolved": "57%"}, "Tauc gap": {"bar": "missed, with an error in a change of 23%, against a bar of 9% and 39% for predicting no change", "least_change_taken_as_resolved": "26%"}, "mean bond length": {"bar": "missed, with an error in a change of 2.7% among films, against a bar of 2% and 22% for predicting no change", "least_change_taken_as_resolved": "4%"}, "mean coordination number": {"bar": "missed, with an error in a change of 13% (15% among films), against a bar of 10% and 69% for predicting no change", "least_change_taken_as_resolved": "17%"}}}, "density_g_per_cm3": {"mean": 2.54, "standard_error": 0.056, "cells": 6}, "youngs_modulus_gpa": {"mean": 58.998, "standard_error": 3.517, "cells": 6}, "refractive_index": {"mean": 1.52, "standard_error": 0.007, "cells": 4}, "static_dielectric_constant": {"mean": 4.327, "standard_error": 0.081, "cells": 4}, "tauc_gap_ev": {"mean": 5.315, "standard_error": 0.253, "cells": 4}, "mean_coordination": {"mean": 4.025, "standard_error": 0.009, "cells": 6}, "mean_bond_length_angstrom": {"mean": 1.663, "standard_error": 0.002, "cells": 6}, "formation_energy_ev_per_atom": {"mean": -2.737, "standard_error": 0.014, "cells": 6}, "reuss_lower_bound_on_youngs_modulus_gpa": 51.938, "neighbours": {"Ge": {"O": {"number": 4.025, "median_distance_angstrom": 1.747}}, "O": {"Ge": {"number": 0.402, "median_distance_angstrom": 1.747}, "Si": {"number": 1.44, "median_distance_angstrom": 1.621}, "Ti": {"number": 0.17, "median_distance_angstrom": 1.823}}, "Si": {"O": {"number": 4.0, "median_distance_angstrom": 1.621}}, "Ti": {"O": {"number": 4.25, "median_distance_angstrom": 1.823}}}, "spectrum": {"note": "Near and below the gap it includes the defect states that so fast a quench leaves.", "photon_energy_ev": [4.3, 4.8, 5.3, 5.8, 6.3, 6.8, 7.3, 7.8, 8.3], "epsilon_2": [0.0, 0.0, 0.002, 0.136, 0.401, 0.517, 0.593, 0.787, 0.985]}, "notes_on_the_results": {"remarks": ["HSE06's highest filled and lowest empty levels at Γ, which may be a defect's, lie 5.52, 5.74, 5.95, 5.13 eV apart in the cells. It puts the six levels on each side of the gap 1.35 eV further apart, on average, than r²SCAN does.", "Tauc's line is fitted to the cells' mean r²SCAN spectrum of independent electrons, raised by that much, where α is 30,000 to 100,000 cm⁻¹. α first reaches 10,000 cm⁻¹ at 5.70 eV and 100,000 cm⁻¹ at 6.55 eV.", "The cells' own indices are 1.534, 1.502, 1.527, 1.517, and those cells' mean density is 2.505 g/cm³."]}, "run_times": ["melt and quench on the learned potential PET-MAD-S 1.6 (with VASP's single points, to correct its pressure), 6 runs (99 to 102 atoms): 6,720 to 11,714 s each on 4 vCPUs (AMD EPYC).", "r²SCAN+rVV10 relaxation in VASP, 6 runs (99 to 102 atoms): 489 to 1,484 s each on 16 vCPUs (AMD EPYC, Intel Xeon).", "r²SCAN response to a field in VASP, 4 runs (99 to 102 atoms): 1,122 to 2,566 s each on 16 vCPUs (AMD EPYC, Intel Xeon).", "r²SCAN+rVV10 force constants in VASP, 4 runs (99 to 102 atoms): 1,642 to 1,954 s each on 16 vCPUs (AMD EPYC).", "r²SCAN+rVV10 elastic constants in VASP, 6 runs (99 to 102 atoms): 1,732 to 3,166 s each on 16 vCPUs (AMD EPYC, Intel Xeon).", "HSE06 levels in VASP, 4 runs (99 to 102 atoms): 143 to 219 s each on 16 vCPUs (AMD EPYC, Intel Xeon).", "r²SCAN optical spectrum in VASP, 4 runs (99 to 102 atoms): 620 to 1,617 s each on 16 vCPUs (AMD EPYC, Intel Xeon)."]}